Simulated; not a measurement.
{"formula": "Mn3PdN", "space_group": "Pm-3m", "property": "phonon-limited electrical resistivity", "method": {"name": "Harmonic phonons and their coupling to each spin's electrons by linear response in PBEsol, without spin–orbit coupling, and then the Boltzmann equation with the spins held in the ground state's order, whose result our own script scales to the converged plasma energies", "program": "dft", "known_error": "It leaves out magnons and disorder of the spins, and in our tests it gave 0.24 to 0.79 times the measured resistivities of seven magnets that are ordered at 300 K, and Fe's current a polarisation of 21%, against 77% measured in a film (arXiv:2412.20531)."}, "notes": ["The mesh of phonons stands for a supercell 12 Å wide.", "Magnons and disorder of the spins are left out. They add to the resistivity and mix the two spins' currents, the more so the nearer the ordering temperature is, which isn't calculated here.", "A magnet's phonons are interpolated plainly, with no correction from the mesh for the Fermi surface, which can put λ a fifth or more off.", "These numbers are for spins that are held in order, which can itself make directions differ. If the real crystal orders only below 300 K, or not at all, then at 300 K its current isn't polarised, and any disordered moments may scatter more than the phonons do.", "It's in PBEsol since we don't run r²SCAN's linear response on magnets.", "The remaining notes are on the crystal's structure and ground state.", "r²SCAN can give a metal moments that are too large, or that the real one lacks, and can choose the wrong order.", "r²SCAN's large moments on Mn made several metals' volumes over 5% too large in our tests."], "caution": "Some of these results are doubtful; see the notes after them.", "structure": {"cell": {"a": 3.98}, "sites": [["Mn", "3c", 0, 0.5, 0.5], ["Pd", "1a", 0, 0, 0], ["N", "1b", 0.5, 0.5, 0.5]], "relaxed_in": "r²SCAN", "starting_structure": "a measured one from the Crystallography Open Database"}, "values": {"resistivity_300K_microohm_cm": 71, "resistivity_by_axis_300K_microohm_cm": {"a": 59, "c": 120}, "current_weighted_mean_free_path_300K_nm": 2.5, "size_of_the_currents_spin_polarisation_percent": 0, "carriers_by_spin": {"each": {"plasma_energy_eV": 1.9, "states_at_fermi_level_per_eV_per_atom": 0.4, "electron_phonon_coupling_lambda": 0.43, "transport_electron_phonon_coupling": 0.47}}}, "measured": ["The measured Néel temperature is 285 K (Tan et al., Journal of Solid State Chemistry, 2021)."], "ground_state": {"method": "r²SCAN", "program": "dft", "energy_above_hull_meV_per_atom": 0, "magnetic_order": "antiferromagnetic"}, "notes_on_the_results": {"notes": ["The values aren't for the structure given, but for the one to which it relaxes again in PBEsol, where its volume is 10.2% smaller and its space group becomes P-4m2. The moments within its atoms' spheres are 27% below the ground state's. Any axes are those of the new cell.", "The resistivity that is given without an axis is the inverse of the conductivity's mean over directions, any mean free path is a mean too, and each plasma energy a root mean square. The mean free path is so short that a real crystal's resistivity would begin to saturate.", "The two spins conduct alike along every direction, so the current isn't polarised.", "Any mean free path isn't scaled to the converged plasma energies, and its convergence wasn't checked. With an eighth of the points on the mesh for the Fermi surface, the resistivity differs by up to 2%. For any spin that carries much of the current, the full mesh's density of states is within 3% of the converged one. The phonons' own mesh wasn't refined. At q = (0.5, 0, 0), q = (0.5, 0, 0.25), q = (0.5, 0.5, 0) and q = (0.5, 0.5, 0.25) in the reciprocal axes of the cell that it relaxes to, in another space group, where a distortion would double the magnetic cell, the phonons are merely interpolated, so an instability there could be missed.", "In PBEsol the crystal relaxed again into space group P-4m2, with a volume 10% smaller than the ground state's. So a difference from a value for the structure given may be partly the structure's.", "The remaining notes are on the crystal's structure and ground state.", "In its magnetic order, a distortion strains the crystal by up to 1.2% and shifts atoms by up to 0.05 Å, which is averaged out in the structure that is given."]}, "run_times": {"this_property": ["PBEsol single point, 2 runs (10 atoms, spin-polarised): 9 s (64 k-points) and 26 s (810 k-points) on 4 vCPUs (AMD EPYC).", "PBEsol relaxation (10 atoms, 294 k-points, spin-polarised, 10 steps): 12 s on 16 vCPUs (AMD EPYC).", "PBEsol DFPT electron–phonon coupling with its ground state and Boltzmann resistivity (10 atoms, 486 k-points, 18-point q-mesh, 9,216-point fine k- and q-mesh, spin-polarised): 55 min on 60 vCPUs (Intel Xeon).", "Together these used 55 vCPU-hours."]}}